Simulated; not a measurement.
{"material": "amorphous Ti₀.₆Sc₀.₄O₁.₃₁N₀.₃₃ on Si", "family": "amorphous insulators on silicon, germanium and other cubic channels", "design": {"channel": "Si", "host": "Ti", "guest": "Sc", "share": 0.4, "nitrogen": 0.2}, "what": "one periodic stack of amorphous Ti₀.₆Sc₀.₄O₁.₃₁N₀.₃₃ and Si(001), with two interfaces", "formula": "Sc18Ti27N18O70Si88", "method": "A stack is periodic, with two abrupt interfaces on Si(001), and has no native oxide, interlayer, hydrogen or fixed charge. The insulator has just enough extra anions to take the electrons of the faces' cut bonds. The insulator was melted and quenched between the faces by the learned potential PET-MAD, with every mass set to 25 u, under restraints that keep the channel whole, its back bonds free of anions, the anions apart and the film unpolarised. Then r²SCAN relaxed it for up to about eight steps at one k-point, with the channel's inner planes held, and lined up the two sides by the potentials at their atoms. The insulator's edges are medians over 6 cells of the glass alone, which PET-MAD quenched and r²SCAN relaxed. They are from PBE0 with 1/ε∞ of exact exchange, in one snapshot of PET-MAD's zero-point and 300 K vibrations. The channel's edges are HSE06's at r²SCAN's lattice, with the valence edge raised as spin–orbit coupling raises r²SCAN's. The code is our DFT code, but for the channel's lattice and spin–orbit shift and the glass's ε∞, which are VASP's.", "check_against_measurements": {"summary": "This method failed its check, against internal photoemission from one group on 12 channels and photoemission from seven groups on silicon. Between channels, a change in the insulator's conduction edge over the channel's valence edge was 0.68 eV off (root mean square), where 0.5 was allowed and predicting no change gives 0.70. A change of insulator was 0.69 eV off for electrons, against 0.64, and 0.87 for holes, against 0.92. Without silica, both were about twice as far off as predicting no change. Against internal photoemission, the conduction edges of insulators other than silica lay 0.5 eV too low on silicon, on average, and 0.5 eV too high on germanium. Barriers for holes were 0.7 eV too high on average, and Al₂O₃'s and HfO₂'s on silicon 0.9 to 2.3 eV too high. Nine of the alloy channels weren't compared, SiGe among them. The channel's gap, which the barrier for electrons subtracts, is unchecked, as are the density, the permittivity and the bonds.", "properties": {}}, "caveats": ["The potential feels no long-range field, and it sets where the ions near the interface end up, and so the interface's dipole. Melting eight pairs again in r²SCAN moved their mean barriers by up to 0.7 eV, and the standard errors leave that out.", "A stack has a gap if r²SCAN gives it over 0.3 eV at its one k-point. The others are averaged in, and the mean is unsound if they are the majority.", "By our own rule, a cell is partly crystallised if its cations' strongest Bragg peak is over half a perfect crystal's. Glassy ones have 0.15 to 0.4 of it, and some lie between.", "The hybrid's gaps of these glasses can miss those of real films by about 2 eV either way. Silica's is 9.9 eV against a measured 8.9 (Afanas'ev and Stesmans, 2000)."], "against_photoemission": "This very pair wasn't compared. In the check's TiO₂ on Si, the barrier for holes is 1.13 eV above one group's measured value. Nitrogen moves the valence edge, and this design may miss by another amount.", "this_stack": {"electron_barrier_ev": -0.292, "hole_barrier_ev": 2.971, "r2scan_gap_at_one_k_point_ev": 0.077}, "mean_of_all_stacks": {"electron_barrier_ev": 0.065, "hole_barrier_ev": 2.613, "percent_with_a_gap": 50.0}, "partly_crystallised": false, "strongest_bragg_peak_of_the_cations": 0.333, "mean_atom_of_the_channel_faces": {"bonds_to_insulator_anions": 2.0, "bonds_to_insulator_cations": 0.125, "bonds_along_the_face": 0.0, "share_with_under_four_bonds": 0.0}, "largest_force_left_ev_angstrom": 0.089, "quench_ps": 14.4, "structure_from_learned_potential": {"lattice_angstrom": [[10.88, 0.0, 0.0], [0.0, 10.88, 0.0], [0.0, 0.0, 30.025]], "sites_fractional": [["Si", 0.0262, 0.0021, 0.4517], ["Si", 0.2076, 0.2417, 0.4575], ["Si", 0.9626, 0.4697, 0.4563], ["Si", 0.2705, 0.7567, 0.4514], ["Si", 0.4676, 0.9786, 0.4554], ["Si", 0.7599, 0.2663, 0.4485], ["Si", 0.5252, 0.5349, 0.4562], ["Si", 0.7281, 0.7495, 0.4553], ["Si", 0.111, 0.378, 0.4079], ["Si", 0.3681, 0.135, 0.4141], ["Si", 0.1293, 0.8653, 0.406], ["Si", 0.381, 0.6233, 0.4059], ["Si", 0.6213, 0.3841, 0.4085], ["Si", 0.8746, 0.1166, 0.409], ["Si", 0.6164, 0.8797, 0.4081], ["Si", 0.8686, 0.6277, 0.4122], ["Si", 0.9965, 0.2449, 0.3623], ["Si", 0.2517, 0.0036, 0.3639], ["Si", 0.9962, 0.7448, 0.3636], ["Si", 0.2481, 0.4978, 0.3637], ["Si", 0.4967, 0.2518, 0.3652], ["Si", 0.7476, 0.9984, 0.363], ["Si", 0.5002, 0.7512, 0.3612], ["Si", 0.7504, 0.5034, 0.363], ["Si", 0.125, 0.125, 0.3171], ["Si", 0.375, 0.375, 0.3171], ["Si", 0.125, 0.625, 0.3171], ["Si", 0.375, 0.875, 0.3171], ["Si", 0.625, 0.125, 0.3171], ["Si", 0.875, 0.375, 0.3171], ["Si", 0.625, 0.625, 0.3171], ["Si", 0.875, 0.875, 0.3171], ["Si", 0.0, 0.0, 0.2718], ["Si", 0.25, 0.25, 0.2718], ["Si", 0.0, 0.5, 0.2718], ["Si", 0.25, 0.75, 0.2718], ["Si", 0.5, 0.0, 0.2718], ["Si", 0.75, 0.25, 0.2718], ["Si", 0.5, 0.5, 0.2718], ["Si", 0.75, 0.75, 0.2718], ["Si", 0.125, 0.375, 0.2265], ["Si", 0.375, 0.125, 0.2265], ["Si", 0.125, 0.875, 0.2265], ["Si", 0.375, 0.625, 0.2265], ["Si", 0.625, 0.375, 0.2265], ["Si", 0.875, 0.125, 0.2265], ["Si", 0.625, 0.875, 0.2265], ["Si", 0.875, 0.625, 0.2265], ["Si", 0.0, 0.25, 0.1812], ["Si", 0.25, 0.0, 0.1812], ["Si", 0.0, 0.75, 0.1812], ["Si", 0.25, 0.5, 0.1812], ["Si", 0.5, 0.25, 0.1812], ["Si", 0.75, 0.0, 0.1812], ["Si", 0.5, 0.75, 0.1812], ["Si", 0.75, 0.5, 0.1812], ["Si", 0.125, 0.125, 0.1359], ["Si", 0.375, 0.375, 0.1359], ["Si", 0.125, 0.625, 0.1359], ["Si", 0.375, 0.875, 0.1359], ["Si", 0.625, 0.125, 0.1359], ["Si", 0.875, 0.375, 0.1359], ["Si", 0.625, 0.625, 0.1359], ["Si", 0.875, 0.875, 0.1359], ["Si", 0.0008, 0.9973, 0.0903], ["Si", 0.2488, 0.2532, 0.0921], ["Si", 0.9943, 0.5019, 0.0886], ["Si", 0.2522, 0.7508, 0.0914], ["Si", 0.5007, 0.9969, 0.0895], ["Si", 0.7507, 0.2519, 0.0867], ["Si", 0.5041, 0.4954, 0.0895], ["Si", 0.7467, 0.7521, 0.0877], ["Si", 0.1232, 0.3718, 0.0462], ["Si", 0.3748, 0.1307, 0.0483], ["Si", 0.1315, 0.8761, 0.0454], ["Si", 0.3704, 0.6175, 0.0482], ["Si", 0.625, 0.3787, 0.0378], ["Si", 0.8772, 0.1168, 0.0431], ["Si", 0.6152, 0.8695, 0.0399], ["Si", 0.8738, 0.6312, 0.0402], ["Si", 0.0287, 0.2215, 0.0013], ["Si", 0.2397, 0.024, 0.0023], ["Si", 0.0331, 0.7326, 0.999], ["Si", 0.2321, 0.5114, 0.0013], ["Si", 0.5082, 0.2273, 0.9977], ["Si", 0.729, 0.0159, 0.997], ["Si", 0.4943, 0.7185, 0.9963], ["Si", 0.7263, 0.535, 0.9912], ["O", 0.5255, 0.5628, 0.694], ["Ti", 0.5769, 0.9888, 0.6472], ["O", 0.7657, 0.4601, 0.644], ["O", 0.7542, 0.9852, 0.9446], ["O", 0.031, 0.0488, 0.5991], ["O", 0.9786, 0.0721, 0.7572], ["O", 0.038, 0.8545, 0.8324], ["O", 0.3522, 0.3562, 0.7051], ["Ti", 0.3889, 0.4162, 0.6382], ["O", 0.1745, 0.1877, 0.7125], ["O", 0.0858, 0.6517, 0.6956], ["N", 0.8663, 0.3578, 0.4767], ["Ti", 0.6607, 0.4563, 0.6899], ["N", 0.9766, 0.5685, 0.616], ["Ti", 0.8697, 0.9216, 0.5351], ["O", 0.485, 0.2711, 0.7779], ["O", 0.229, 0.0716, 0.8104], ["Ti", 0.3793, 0.5257, 0.7284], ["O", 0.3149, 0.9749, 0.9588], ["Ti", 0.3336, 0.1795, 0.6846], ["Sc", 0.6267, 0.4765, 0.5873], ["O", 0.3035, 0.5557, 0.6659], ["O", 0.6614, 0.4206, 0.8259], ["Ti", 0.959, 0.3899, 0.6334], ["N", 0.4686, 0.5299, 0.7879], ["Ti", 0.4057, 0.1265, 0.8035], ["N", 0.8902, 0.2157, 0.659], ["Sc", 0.9109, 0.6163, 0.7165], ["Ti", 0.8185, 0.5502, 0.881], ["Ti", 0.9932, 0.295, 0.8951], ["O", 0.4752, 0.0016, 0.5993], ["Ti", 0.8211, 0.2627, 0.5327], ["Ti", 0.3997, 0.9387, 0.5522], ["O", 0.2425, 0.6853, 0.4967], ["O", 0.5171, 0.9582, 0.8918], ["Sc", 0.3232, 0.3175, 0.9081], ["O", 0.0149, 0.9517, 0.6752], ["O", 0.2187, 0.5091, 0.7569], ["O", 0.9308, 0.1781, 0.8547], ["O", 0.2152, 0.7497, 0.6251], ["O", 0.6107, 0.628, 0.984], ["Ti", 0.8429, 0.6835, 0.6116], ["O", 0.7688, 0.9143, 0.8229], ["N", 0.9877, 0.3218, 0.571], ["O", 0.4636, 0.5006, 0.5036], ["O", 0.8995, 0.8273, 0.5862], ["N", 0.1393, 0.3186, 0.8675], ["Sc", 0.0792, 0.1872, 0.8132], ["O", 0.0417, 0.5143, 0.4999], ["N", 0.1913, 0.6029, 0.886], ["Sc", 0.414, 0.699, 0.6365], ["N", 0.7049, 0.9854, 0.7263], ["O", 0.5358, 0.1385, 0.6737], ["Ti", 0.1049, 0.4179, 0.5434], ["Sc", 0.3681, 0.8973, 0.7231], ["O", 0.3316, 0.25, 0.6301], ["O", 0.4188, 0.4584, 0.8763], ["Ti", 0.6442, 0.5813, 0.7908], ["O", 0.1274, 0.6173, 0.9899], ["O", 0.696, 0.3002, 0.7117], ["O", 0.1202, 0.4061, 0.6512], ["Ti", 0.7819, 0.2713, 0.8366], ["O", 0.4107, 0.7748, 0.5684], ["Sc", 0.6724, 0.7958, 0.7152], ["O", 0.2634, 0.0019, 0.6736], ["Sc", 0.0845, 0.5127, 0.8404], ["N", 0.8975, 0.4126, 0.8612], ["O", 0.6843, 0.2157, 0.8765], ["O", 0.4694, 0.7323, 0.8562], ["O", 0.7754, 0.5211, 0.939], ["O", 0.8868, 0.1087, 0.5344], ["O", 0.2466, 0.8759, 0.8777], ["Sc", 0.695, 0.2297, 0.6399], ["O", 0.5552, 0.0575, 0.8066], ["O", 0.6963, 0.2091, 0.4932], ["O", 0.9525, 0.651, 0.8712], ["Sc", 0.0945, 0.7646, 0.8947], ["Ti", 0.9003, 0.053, 0.6403], ["Sc", 0.601, 0.1468, 0.7419], ["Ti", 0.4919, 0.3814, 0.8262], ["O", 0.7335, 0.5531, 0.7407], ["N", 0.0063, 0.6333, 0.782], ["O", 0.1191, 0.1183, 0.4672], ["O", 0.854, 0.8028, 0.7548], ["O", 0.6289, 0.6402, 0.4686], ["N", 0.7834, 0.8363, 0.4972], ["Ti", 0.1588, 0.6862, 0.7512], ["Ti", 0.2084, 0.8956, 0.8133], ["O", 0.1935, 0.2905, 0.5108], ["O", 0.4943, 0.0117, 0.5073], ["O", 0.7965, 0.7133, 0.6714], ["N", 0.4511, 0.5379, 0.5989], ["O", 0.4017, 0.0846, 0.7388], ["Ti", 0.4063, 0.705, 0.8028], ["Ti", 0.3417, 0.5853, 0.9123], ["O", 0.361, 0.8729, 0.4653], ["O", 0.3441, 0.7013, 0.7337], ["O", 0.4534, 0.2351, 0.9462], ["O", 0.4016, 0.2339, 0.8517], ["Sc", 0.6186, 0.0952, 0.9217], ["N", 0.6225, 0.1274, 0.9893], ["Ti", 0.1391, 0.5945, 0.6349], ["O", 0.7507, 0.6512, 0.8335], ["Sc", 0.0829, 0.1192, 0.5418], ["O", 0.5843, 0.7455, 0.7766], ["O", 0.0115, 0.7957, 0.9511], ["O", 0.0313, 0.3154, 0.7719], ["Sc", 0.1634, 0.9298, 0.6211], ["O", 0.9786, 0.285, 0.9558], ["O", 0.0196, 0.9463, 0.5032], ["Sc", 0.5849, 0.8878, 0.8317], ["Ti", 0.1091, 0.0161, 0.7187], ["O", 0.7206, 0.6276, 0.5784], ["O", 0.5568, 0.369, 0.6442], ["O", 0.7718, 0.1866, 0.7822], ["Sc", 0.1358, 0.3775, 0.7193], ["O", 0.7118, 0.308, 0.5765], ["N", 0.7339, 0.0368, 0.6253], ["O", 0.9434, 0.4295, 0.7052], ["O", 0.2097, 0.5166, 0.577], ["Sc", 0.8841, 0.261, 0.7291], ["Ti", 0.9104, 0.747, 0.8129], ["Ti", 0.8227, 0.9782, 0.7695], ["O", 0.1375, 0.1252, 0.984], ["N", 0.1714, 0.8768, 0.7487], ["Sc", 0.353, 0.6066, 0.5418], ["O", 0.2388, 0.9949, 0.5615], ["N", 0.3012, 0.4622, 0.9543], ["Ti", 0.3814, 0.8767, 0.9159], ["N", 0.4088, 0.7318, 0.9478], ["O", 0.3888, 0.8874, 0.7946], ["O", 0.235, 0.7121, 0.8103], ["N", 0.5149, 0.8415, 0.6763]]}, "structure_after_r2scan": {"lattice_angstrom": [[10.88, 0.0, 0.0], [0.0, 10.88, 0.0], [0.0, 0.0, 30.025]], "sites_fractional": [["Si", 0.0253, 0.001, 0.4488], ["Si", 0.2094, 0.2391, 0.4559], ["Si", 0.9672, 0.4689, 0.4558], ["Si", 0.2738, 0.7587, 0.4524], ["Si", 0.4714, 0.9776, 0.4543], ["Si", 0.7649, 0.2658, 0.4491], ["Si", 0.5273, 0.5338, 0.4551], ["Si", 0.7289, 0.7464, 0.4549], ["Si", 0.1137, 0.3779, 0.4075], ["Si", 0.3708, 0.1342, 0.4138], ["Si", 0.1312, 0.8626, 0.4059], ["Si", 0.3826, 0.6251, 0.4064], ["Si", 0.6238, 0.382, 0.4091], ["Si", 0.8734, 0.1163, 0.4085], ["Si", 0.6175, 0.8772, 0.408], ["Si", 0.8712, 0.6269, 0.4126], ["Si", 0.9972, 0.2447, 0.3622], ["Si", 0.2522, 0.0031, 0.3638], ["Si", 0.9967, 0.7442, 0.3632], ["Si", 0.2499, 0.4994, 0.3635], ["Si", 0.4985, 0.252, 0.3648], ["Si", 0.747, 0.9975, 0.3626], ["Si", 0.5005, 0.7512, 0.3608], ["Si", 0.7513, 0.5033, 0.3633], ["Si", 0.125, 0.125, 0.3171], ["Si", 0.375, 0.375, 0.3171], ["Si", 0.125, 0.625, 0.3171], ["Si", 0.375, 0.875, 0.3171], ["Si", 0.625, 0.125, 0.3171], ["Si", 0.875, 0.375, 0.3171], ["Si", 0.625, 0.625, 0.3171], ["Si", 0.875, 0.875, 0.3171], ["Si", 0.0, 0.0, 0.2718], ["Si", 0.25, 0.25, 0.2718], ["Si", 0.0, 0.5, 0.2718], ["Si", 0.25, 0.75, 0.2718], ["Si", 0.5, 0.0, 0.2718], ["Si", 0.75, 0.25, 0.2718], ["Si", 0.5, 0.5, 0.2718], ["Si", 0.75, 0.75, 0.2718], ["Si", 0.125, 0.375, 0.2265], ["Si", 0.375, 0.125, 0.2265], ["Si", 0.125, 0.875, 0.2265], ["Si", 0.375, 0.625, 0.2265], ["Si", 0.625, 0.375, 0.2265], ["Si", 0.875, 0.125, 0.2265], ["Si", 0.625, 0.875, 0.2265], ["Si", 0.875, 0.625, 0.2265], ["Si", 0.0, 0.25, 0.1812], ["Si", 0.25, 0.0, 0.1812], ["Si", 0.0, 0.75, 0.1812], ["Si", 0.25, 0.5, 0.1812], ["Si", 0.5, 0.25, 0.1812], ["Si", 0.75, 0.0, 0.1812], ["Si", 0.5, 0.75, 0.1812], ["Si", 0.75, 0.5, 0.1812], ["Si", 0.125, 0.125, 0.1359], ["Si", 0.375, 0.375, 0.1359], ["Si", 0.125, 0.625, 0.1359], ["Si", 0.375, 0.875, 0.1359], ["Si", 0.625, 0.125, 0.1359], ["Si", 0.875, 0.375, 0.1359], ["Si", 0.625, 0.625, 0.1359], ["Si", 0.875, 0.875, 0.1359], ["Si", 0.0016, 0.9971, 0.0908], ["Si", 0.2488, 0.2533, 0.0924], ["Si", 0.9957, 0.5014, 0.089], ["Si", 0.2526, 0.7509, 0.092], ["Si", 0.5007, 0.9976, 0.0899], ["Si", 0.751, 0.252, 0.0873], ["Si", 0.5052, 0.4955, 0.0899], ["Si", 0.7468, 0.7519, 0.0884], ["Si", 0.1247, 0.3727, 0.046], ["Si", 0.3766, 0.1331, 0.0487], ["Si", 0.1332, 0.8768, 0.046], ["Si", 0.3729, 0.6196, 0.0489], ["Si", 0.6274, 0.38, 0.038], ["Si", 0.8773, 0.1168, 0.0441], ["Si", 0.6166, 0.8707, 0.0406], ["Si", 0.8758, 0.6325, 0.0412], ["Si", 0.0279, 0.2216, 0.003], ["Si", 0.24, 0.0269, 0.004], ["Si", 0.035, 0.7333, 0.0005], ["Si", 0.235, 0.5146, 0.0027], ["Si", 0.5118, 0.2288, 0.9987], ["Si", 0.7302, 0.0161, 0.9987], ["Si", 0.4982, 0.7206, 0.9978], ["Si", 0.7289, 0.5383, 0.9934], ["O", 0.5348, 0.5619, 0.6934], ["Ti", 0.5809, 0.99, 0.644], ["O", 0.7756, 0.4604, 0.6461], ["O", 0.7584, 0.9872, 0.9461], ["O", 0.0554, 0.0593, 0.5989], ["O", 0.9861, 0.0774, 0.7569], ["O", 0.0478, 0.8572, 0.8321], ["O", 0.3607, 0.3578, 0.7046], ["Ti", 0.3989, 0.4172, 0.6383], ["O", 0.1815, 0.1904, 0.711], ["O", 0.1, 0.6553, 0.6961], ["N", 0.8719, 0.357, 0.4768], ["Ti", 0.6689, 0.4549, 0.6911], ["N", 0.9797, 0.5822, 0.6221], ["Ti", 0.8714, 0.9241, 0.5335], ["O", 0.4923, 0.2798, 0.778], ["O", 0.2369, 0.076, 0.8109], ["Ti", 0.3878, 0.5307, 0.7283], ["O", 0.3161, 0.98, 0.9599], ["Ti", 0.3411, 0.1817, 0.6842], ["Sc", 0.639, 0.479, 0.5893], ["O", 0.3143, 0.5587, 0.6649], ["O", 0.6688, 0.4263, 0.8262], ["Ti", 0.9634, 0.3971, 0.6335], ["N", 0.4781, 0.535, 0.7874], ["Ti", 0.4104, 0.1383, 0.8037], ["N", 0.9018, 0.2177, 0.6587], ["Sc", 0.9232, 0.6137, 0.7136], ["Ti", 0.8262, 0.5575, 0.8835], ["Ti", 0.9959, 0.2981, 0.8971], ["O", 0.4798, 0.9989, 0.5963], ["Ti", 0.8272, 0.2632, 0.5334], ["Ti", 0.4097, 0.9322, 0.5481], ["O", 0.2448, 0.6872, 0.4978], ["O", 0.5212, 0.9634, 0.893], ["Sc", 0.3315, 0.3243, 0.9099], ["O", 0.0242, 0.9582, 0.6735], ["O", 0.2292, 0.5131, 0.7556], ["O", 0.9385, 0.1829, 0.8557], ["O", 0.2278, 0.7525, 0.6249], ["O", 0.6122, 0.6291, 0.9838], ["Ti", 0.85, 0.6991, 0.6137], ["O", 0.7686, 0.9275, 0.8267], ["N", 0.9864, 0.3398, 0.5725], ["O", 0.4605, 0.4967, 0.5014], ["O", 0.9072, 0.8416, 0.587], ["N", 0.144, 0.3245, 0.8703], ["Sc", 0.089, 0.1939, 0.8157], ["O", 0.0476, 0.5131, 0.4995], ["N", 0.1993, 0.6113, 0.8867], ["Sc", 0.4241, 0.701, 0.6346], ["N", 0.7075, 0.9906, 0.7325], ["O", 0.5431, 0.1375, 0.6727], ["Ti", 0.1117, 0.4162, 0.5421], ["Sc", 0.3779, 0.9017, 0.7231], ["O", 0.3412, 0.2537, 0.6296], ["O", 0.4283, 0.4667, 0.8774], ["Ti", 0.6558, 0.5865, 0.7909], ["O", 0.1295, 0.6183, 0.9901], ["O", 0.7061, 0.2977, 0.7116], ["O", 0.1256, 0.414, 0.6511], ["Ti", 0.7881, 0.279, 0.8381], ["O", 0.4227, 0.7706, 0.5669], ["Sc", 0.6839, 0.805, 0.7171], ["O", 0.2754, 0.0049, 0.6733], ["Sc", 0.0929, 0.5163, 0.8437], ["N", 0.9026, 0.4186, 0.8637], ["O", 0.6922, 0.2241, 0.8783], ["O", 0.4796, 0.7368, 0.8561], ["O", 0.7842, 0.5265, 0.9413], ["O", 0.8974, 0.1098, 0.538], ["O", 0.2529, 0.8813, 0.8778], ["Sc", 0.7035, 0.2289, 0.6409], ["O", 0.5566, 0.0679, 0.809], ["O", 0.7053, 0.2072, 0.4947], ["O", 0.9624, 0.6548, 0.8721], ["Sc", 0.0993, 0.7708, 0.8966], ["Ti", 0.9155, 0.0589, 0.6367], ["Sc", 0.6063, 0.1511, 0.7426], ["Ti", 0.4989, 0.3904, 0.8266], ["O", 0.7439, 0.5551, 0.7407], ["N", 0.0163, 0.6354, 0.7814], ["O", 0.1201, 0.1157, 0.4643], ["O", 0.861, 0.8131, 0.7584], ["O", 0.6309, 0.6373, 0.4702], ["N", 0.7852, 0.8348, 0.497], ["Ti", 0.1681, 0.6913, 0.7514], ["Ti", 0.2185, 0.8988, 0.8145], ["O", 0.1952, 0.2802, 0.5108], ["O", 0.5085, 0.0096, 0.5058], ["O", 0.808, 0.7235, 0.6735], ["N", 0.46, 0.5358, 0.5983], ["O", 0.4101, 0.0915, 0.7389], ["Ti", 0.4168, 0.7087, 0.8031], ["Ti", 0.3493, 0.5907, 0.9138], ["O", 0.3639, 0.8746, 0.469], ["O", 0.3546, 0.7051, 0.7333], ["O", 0.4577, 0.2399, 0.947], ["O", 0.4031, 0.2469, 0.8512], ["Sc", 0.6269, 0.0974, 0.9226], ["N", 0.6231, 0.1263, 0.9899], ["Ti", 0.1486, 0.5977, 0.6343], ["O", 0.7619, 0.6534, 0.8337], ["Sc", 0.0993, 0.1045, 0.5374], ["O", 0.5951, 0.7492, 0.7769], ["O", 0.0139, 0.7972, 0.9524], ["O", 0.0444, 0.3178, 0.7726], ["Sc", 0.1792, 0.9345, 0.6203], ["O", 0.9751, 0.2833, 0.9572], ["O", 0.0211, 0.9461, 0.501], ["Sc", 0.5872, 0.8957, 0.8327], ["Ti", 0.1145, 0.0198, 0.7187], ["O", 0.7242, 0.6369, 0.584], ["O", 0.5665, 0.3703, 0.6451], ["O", 0.7803, 0.1928, 0.7836], ["Sc", 0.1451, 0.3805, 0.7192], ["O", 0.7197, 0.3097, 0.5781], ["N", 0.7436, 0.0378, 0.6274], ["O", 0.9529, 0.4289, 0.7065], ["O", 0.2116, 0.5193, 0.5764], ["Sc", 0.8952, 0.2597, 0.7302], ["Ti", 0.923, 0.7472, 0.8124], ["Ti", 0.827, 0.9873, 0.7743], ["O", 0.1363, 0.1256, 0.9853], ["N", 0.1797, 0.8816, 0.7485], ["Sc", 0.3581, 0.6044, 0.5403], ["O", 0.2487, 0.9872, 0.5579], ["N", 0.3073, 0.4693, 0.955], ["Ti", 0.3857, 0.8839, 0.9176], ["N", 0.4133, 0.7379, 0.9486], ["O", 0.3981, 0.8896, 0.7941], ["O", 0.2458, 0.7168, 0.81], ["N", 0.5254, 0.8458, 0.676]]}, "definitions": "The barrier for holes is the channel's valence edge less the insulator's, and that for electrons is the insulator's conduction edge less the channel's. By our own rule, the glass's valence edge passes over one filled level for every 20 anions, which in oxides usually puts it 0.2 to 0.7 eV under the highest, and with nitrogen can put it further. Its conduction edge passes over up to as many empty levels that are spread over fewer than ten atoms.", "run_times": ["r²SCAN and HSE06 on the channel's crystal in our DFT code (8 atoms): 26 s on 16 vCPUs (Intel Xeon).", "melt, quench and vibrations of the glass with PET-MAD, 6 runs (106 atoms): 2,267 to 3,290 s each on 4 vCPUs (AMD EPYC).", "r²SCAN relaxation of the glass in our DFT code, 6 runs (106 atoms): 126 to 557 s each on 16 vCPUs (AMD EPYC, Intel Xeon).", "levels of the glass in our DFT code, once with HSE06 and twice with dielectric-dependent PBE0, 6 runs (106 atoms): 236 to 696 s each on 16 vCPUs (AMD EPYC, Intel Xeon).", "melt and quench of the insulator on the channel with PET-MAD, 10 runs (221 atoms): 490 to 2,471 s each on 16 vCPUs (AMD EPYC, Intel Xeon).", "r²SCAN relaxation of the stack in our DFT code, 10 runs (221 atoms): 109 to 397 s each on 16 vCPUs (AMD EPYC, Intel Xeon)."]}